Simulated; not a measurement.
{"property": "capture of carriers at a defect's level", "host": "monoclinic HfO₂", "formula": "HfO2", "space_group": "P2_1/c", "defect": "F on a site of O next to N on a site of O", "symbol": "F_O–N_O", "level": "(+3/+2)", "lies_on": "site 2 of O's 2 kinds (3 Hf at a mean 2.08 Å in the crystal) and site 2 of O's 2 kinds (3 Hf at a mean 2.08 Å in the crystal)", "method": "Every value is calculated by DFT, and not measured, in our plane-wave PAW DFT code. Each is under its method's name: the screened hybrid HSE06; DD-r²SCAN, which is r²SCAN with a share of 1/ε∞ = 0.22 of unscreened exact exchange; the middle-range hybrid HISS; or plain r²SCAN, whose gap is too narrow. The cell has 144 sites, on r²SCAN's lattice, with one mean-value k-point and smooth cutoffs centred on 510 eV (HSE06 and HISS) and 570 eV (DD-r²SCAN and r²SCAN). Each charge's start came from a search of many sites, shapes and spins in r²SCAN and HSE06, on an earlier build. HSE06 relaxed those starts. To find two states that a downhill path joins, one charge's structure is then given the other charge and relaxed. Each method relaxed both states at those spins, and followed each along the line through the minima, with closed shells kept unpolarised. Lower electronic states were searched for at both minima's structures, and not at the other points. The points take a looser SCF tolerance than the default, which moved a test's energy by under 0.2 meV. Where the carrier leaves its orbital on the defect, the difference of the two curves is extended as a straight line. Levels have Kumagai and Oba's correction (Phys. Rev. B 89, 195205), and count from that method's own band edges. The ions beyond the cell are added, as a second vibration that a point charge displaces, to the relaxation energies, Huang–Rhys factors, light, barriers and cross-sections. Cross-sections follow Alkauskas, Yan and Van de Walle (Phys. Rev. B 90, 075202), on each method's anharmonic curves. All take HSE06's electron–phonon coupling with the bands within 26 meV of the edge, uncorrected for the cell's charge, and a point charge's Sommerfeld factor at HSE06's harmonic mean mass. That analysis is by our own code. There is no spin–orbit coupling, dispersion term, vibrational entropy or narrowing of the gap by vibrations.", "lab_check": {"result": "This kind missed most of the marks that were set before it was compared with measurements. Only its levels passed. The figures are HSE06's, mostly for Si, Ge and GaN, and no gate oxide or silicon nitride was checked.", "levels": "Passed in HSE06 and DD-r²SCAN, and missed in the other two. 55 of 57 were found, and missed by 0.13 eV on average (10% of the gap), and by up to 0.67. DD-r²SCAN's missed by 0.13, HISS's by 0.18 and r²SCAN's by 0.28. Differences within a host missed by 0.14 eV, which is 90% of their mean size, though those over 0.2 eV had the right sign in 93% of pairs. The only three in oxides (Ga₂O₃ and ZnO) were all about 0.4 eV too shallow (34 to 71% of their depth). HSE06's gaps of GaN and AlN are 8% too narrow, and the other hybrids' 5 to 16% too wide. Oxides' gaps may be further off.", "relaxation_energies": "Missed. 20 were too large by 0.17 eV on average (53% of the measured mean), as an offset and not a factor, and the other hybrids' were larger still. In GaN about 0.07 eV of that comes from how the measured ones are defined. Changes within a host were good to 28%, and those over 0.1 eV had the right sign in 96% of pairs. Ten phonon energies were 37% too low, largely as they leave out the ions beyond the cell.", "light": "Missed. All 16 energies were too low, by 0.45 eV on average (17%; DD-r²SCAN's missed by 12% and HISS's by 11%) and by up to 1.3 in ZnO, though changes over 0.2 eV within a host all had the right sign. Ten widths in GaN were within 11% on average, but their order was unreliable.", "cross_sections": "Missed badly. 30 of 44 got a value. The 16 that release under three times their relaxation energy were off by a median factor of 10, and by up to 10⁵. The other 14 were off by a median factor of about 6,000, and by up to 10¹⁰ or more, nearly all too low, as were all 7 at attractive centres.", "barriers": "Missed. The cross-sections' own had a value for only 11, which missed by 0.02 eV on average, or as much as their size. Of the 16 classical barriers on the curves, 8 were under 0.1 eV, and the rest were 0.12 to 2.3 eV. So a high barrier or a small cross-section here doesn't show that the real capture is slow."}, "known_error": "A random sample, of 69 levels of 25 defects, was repeated in HSE06 in a cell about twice as large, at one k-point. In gaps over 2 eV the levels moved by 0.3% of the gap on average, the relaxation energies by 1.5% of their mean and the barriers by 5% of theirs. In narrower gaps those were 1.3%, 7% and 27%, the last mostly in a few cases. Cross-sections typically moved under twofold, but at worst by over 10⁵ (in Ge). By the later, fuller set of those repeats, about one in nine distances between the minima, and one in seven Huang–Rhys factors, moved by 10% or more. Searching 26 crossings in all coordinates changed their barriers by about 20% of their mean, and lowered 5 by over 0.1 eV. In a small cell, VASP's HSE06 repeated 172 sums of the two relaxation energies to 0.3% of their mean in the wider gaps, and to 0.5% in the narrower. In one more it ended in another electronic state, and was 55% higher. A barrier that rests on an extended curve is rough. Searching 61 defects again, with three times the random moves, found a lower state at 7 of their 183 stable charges (4%).", "definitions": "Q is the mass-weighted distance along the straight line from the higher charge's minimum (x = 0) to the lower's (x = 1). A charge's relaxation energy is its energy at the other's structure above its own minimum. Its phonon energy is from the cell's curvature along Q about that minimum, and its Huang–Rhys factor counts the phonons in its relaxation. A barrier on the curves is the least classical energy at which the two states meet, with the carrier at its band's edge. Tunnelling or a crossing off the line can make a real activation energy far lower, and a repulsive centre's field adds to it. Marcus's is (released − λ)²/4λ, for the mean relaxation energy λ, where the two are within twofold. A capture is inverted if it releases more than the final charge's relaxation energy. Light's energies are vertical ones, between the level and that band's edge. They're given where they lie in the gap and both charges keep the carrier on the defect, and don't show that it glows. A width is at half height, for a Gaussian. It takes one vibration along the line for all those in the cell, and so is narrower than they would give wherever soft and stiff ones both take part. A cross-section is for direct capture by many phonons alone, into one final structure, and is the coefficient over √(3kT/m), with the density-of-states mass. It leaves out capture through excited or hydrogen-like states, other vibrations, Auger capture and light, so a real one can be far larger. The carrier is taken to be in its band, though many oxides trap holes by themselves. A host's atom between the sites, with an empty site beside it, has sometimes just swung aside by about 1 Å, with its bonds whole. A small v is a vacancy.", "notes_with_values_in_HSE06_unless_they_name_another_method": ["In this host HSE06 traps a hole with no defect, about 0.11 eV from its band's edge. So a defect binds one only by as much as its level is deeper than that.", "Some of these results are doubtful; see the notes after them."], "band_gap_eV": {"HSE06": 5.72, "DD-r²SCAN": 6.58, "HISS": 6.58, "r²SCAN": 4.59}, "level_above_valence_band_eV": {"HSE06": 1.98, "DD-r²SCAN": 2.48, "HISS": 2.62, "r²SCAN": 1.18}, "distance_between_the_minima_u½Å": {"HSE06": 4.8, "DD-r²SCAN": 4.67, "HISS": 4.47, "r²SCAN": 4.76}, "longest_move_of_an_atom_Å": {"HSE06": 0.45, "DD-r²SCAN": 0.42, "HISS": 0.38, "r²SCAN": 0.45}, "part_of_each_relaxation_energy_from_ions_beyond_the_cell_eV": 0.28, "states": [{"charge": 3, "net_spin_μB": 1, "structure_in_HSE06": "One F lies on a 3-fold site of O, with 3 Hf at 2.17 to 2.40 Å and 4 O at 2.51 to 2.72 Å. Those two atoms are 3.44 Å apart.", "relaxation_is_a_rough_one_from_an_extended_curve_in": "r²SCAN", "relaxation_energy_eV": {"HSE06": 1.72, "DD-r²SCAN": 1.74, "HISS": 1.74, "r²SCAN": 1.55}, "phonon_energy_meV": {"HSE06": 23, "DD-r²SCAN": 23, "HISS": 24, "r²SCAN": 22}, "Huang_Rhys_factor": {"HSE06": 67.0, "DD-r²SCAN": 66.0, "HISS": 63.0, "r²SCAN": 61.0}}, {"charge": 2, "net_spin_μB": 0, "structure_in_HSE06": "One F lies on a 3-fold site of O, with 3 Hf at 2.17 to 2.38 Å and 4 O at 2.51 to 2.73 Å. One N lies between the sites, with 1 O at 1.50 Å and 3 Hf at 2.13 to 2.48 Å. A 3-fold site of O is empty, 2.62 Å from the F and 1.25 Å from the N. Those two atoms are 3.85 Å apart.", "relaxation_energy_eV": {"HSE06": 1.31, "DD-r²SCAN": 1.35, "HISS": 1.35, "r²SCAN": 1.26}, "phonon_energy_meV": {"HSE06": 24, "DD-r²SCAN": 24, "HISS": 24, "r²SCAN": 23}, "Huang_Rhys_factor": {"HSE06": 47.0, "DD-r²SCAN": 48.0, "HISS": 49.0, "r²SCAN": 45.0}}], "electron_capture": {"reaction": "F_O–N_O(+3) + e⁻ → F_O–N_O(+2)", "centre": "attractive", "energy_released_eV": {"HSE06": 3.74, "DD-r²SCAN": 4.1, "HISS": 3.95, "r²SCAN": 3.41}, "barrier_on_the_curves_eV": {"HSE06": "over 2.5", "DD-r²SCAN": "over 2.5", "HISS": "over 2.5"}, "Marcus's_barrier_eV": {"HSE06": 0.82, "DD-r²SCAN": 1.06, "HISS": 0.94, "r²SCAN": 0.71}, "emitted_light_eV": {"HSE06": 2.43, "DD-r²SCAN": 2.75, "HISS": 2.6, "r²SCAN": 2.14}, "its_width_at_0_K_eV": {"HSE06": 0.45, "DD-r²SCAN": 0.46, "HISS": 0.47, "r²SCAN": 0.44}, "absorbed_light_that_frees_the_carrier_eV": {"HSE06": 5.46, "DD-r²SCAN": 5.84, "HISS": 5.69}, "doubts_on_the_cross_section": "An attractive centre often captures much faster through its hydrogen-like states.", "direct_multiphonon_cross_section_at_300_K_cm²": {"HSE06": "under 1e-24", "DD-r²SCAN": "under 1e-24", "HISS": "under 1e-24", "r²SCAN": "under 1e-24"}, "in_HSE06": {"coupling_eV_per_u½Å": 0.055, "coupling_taken_at": "F_O–N_O(+2)", "Sommerfeld_factor_at_300_K": 31.0}}, "hole_capture": {"reaction": "F_O–N_O(+2) + h⁺ → F_O–N_O(+3)", "centre": "repulsive", "energy_released_eV": {"HSE06": 1.98, "DD-r²SCAN": 2.48, "HISS": 2.62, "r²SCAN": 1.18}, "barrier_rests_on_an_extended_curve_in": "HSE06, DD-r²SCAN and r²SCAN", "barrier_on_the_curves_eV": {"HSE06": 0.01, "DD-r²SCAN": 0.08, "r²SCAN": 0.02}, "Marcus's_barrier_eV": {"HSE06": 0.04, "DD-r²SCAN": 0.14, "HISS": 0.19, "r²SCAN": 0.01}, "emitted_light_eV": {"HSE06": 0.26, "DD-r²SCAN": 0.74, "HISS": 0.89}, "its_width_at_0_K_eV": {"DD-r²SCAN": 0.57, "HISS": 0.59}, "absorbed_light_that_frees_the_carrier_eV": {"HSE06": 3.29, "DD-r²SCAN": 3.83, "HISS": 3.98, "r²SCAN": 2.44}, "doubts_on_the_cross_section": "A point charge overstates the repulsion of so heavy or weakly screened a carrier.", "direct_multiphonon_cross_section_at_300_K_cm²": {"HSE06": 7.5e-21, "DD-r²SCAN": 8.9e-22, "HISS": 3.9e-22, "r²SCAN": 3.9e-21}, "its_range_among_the_hybrids_in_decades": 1.3, "in_HSE06": {"coupling_eV_per_u½Å": 0.0045, "coupling_taken_at": "F_O–N_O(+3)", "Sommerfeld_factor_at_300_K": 6.9e-06, "coefficient_at_300_K_cm³_per_s": 4.9e-14, "cross_section_cm²": {"150 K": 2.1e-22, "450 K": 3.8e-20}, "its_activation_energy_near_300_K_eV": 0.11}}, "agreement_between_methods": {"the_level_lies": {"in the gap's lower half": "HSE06, DD-r²SCAN, HISS and r²SCAN"}, "the_lower_barrier_on_the_curves_is": {"the hole's": "HSE06, DD-r²SCAN, HISS and r²SCAN"}, "the_electron's_capture_is": {"inverted": "HSE06, DD-r²SCAN, HISS and r²SCAN"}, "the_hole's_capture_is": {"inverted": "HSE06, DD-r²SCAN and HISS", "not inverted": "r²SCAN"}, "range_of_λ_among_the_hybrids_as_percent_of_its_mean": 2}, "atoms_in_HSE06": {"orbital_that_takes_the_carrier": "By Löwdin's projections at x = 0.5 and one k-point, which can make like atoms differ, it has 64% on N1 (mostly p) and 9% on O1 (mostly p), and 2% on the half of the atoms that is furthest from the defect.", "bonds_and_near_distances_that_change_most_Å_from_+3_to_+2": ["Hf7–N1 3.092 → 2.475", "Hf7–O1 2.272 → 2.119", "Hf7–O8 2.107 → 2.247", "Hf6–O1 2.260 → 2.130", "O1–N1 1.377 → 1.501", "O1–Hf1 2.279 → 2.172"], "columns": "atom | place at x = 0, in Å from the defect's middle | move to x = 1, in Å | moments at x = 0 and 1, in μB | Bader charges likewise", "nearest_atoms": ["F1 | 0.20 0.41 -1.66 | 0.00 0.02 -0.02 | 0.00 0.00 | -0.82 -0.82", "N1 | -0.20 -0.41 1.66 | -0.23 -0.21 0.32 | 0.67 0.00 | -0.52 -0.97", "O1 | -0.36 0.01 2.96 | -0.09 0.26 0.22 | 0.14 0.00 | -0.90 -0.99", "Hf1 | -1.54 1.24 1.45 | 0.06 -0.08 0.04 | 0.02 0.00 | 2.71 2.69", "Hf2 | -1.08 -1.28 -1.20 | -0.01 0.00 -0.02 | 0.01 0.00 | 2.77 2.75", "Hf3 | 2.04 1.55 -1.54 | 0.01 0.01 -0.01 | 0.00 0.00 | 2.79 2.78", "Hf4 | 1.63 -1.57 1.12 | -0.15 0.06 0.07 | 0.02 0.00 | 2.75 2.75", "Hf5 | -0.56 1.11 -3.83 | 0.01 0.01 0.00 | 0.00 0.00 | 2.78 2.78", "O2 | -1.99 -0.08 -2.78 | 0.00 0.00 -0.01 | 0.00 0.00 | -1.41 -1.41", "O3 | 2.25 -0.06 2.46 | -0.03 0.03 0.02 | 0.01 0.00 | -1.39 -1.39", "O5 | 1.17 2.12 -3.40 | 0.01 0.01 -0.02 | 0.00 0.00 | -1.36 -1.36", "O6 | 0.71 -2.04 -0.75 | -0.03 0.04 0.02 | 0.00 0.00 | -1.36 -1.36", "O7 | 0.36 -3.06 1.75 | 0.04 -0.12 -0.05 | 0.03 0.00 | -1.34 -1.35", "Hf6 | 1.17 1.53 3.63 | 0.01 0.03 0.01 | 0.02 0.00 | 2.77 2.77", "Hf7 | -1.90 -1.19 4.12 | 0.11 0.03 -0.15 | 0.01 0.00 | 2.78 2.77", "O8 | -2.91 -2.63 5.29 | 0.01 -0.01 -0.03 | 0.00 0.00 | -1.40 -1.41"]}, "curves_in_HSE06": {"columns": "x | Q in u½Å | the cell's energy in eV above its own minimum, of F_O–N_O(+3) | of F_O–N_O(+2). Brackets mark a point that the curve leaves out, as one charge's electrons are changing their state there or before it, and a dash one that wasn't obtained.", "points": ["-1.32 | -6.32 | 2.616 | 5.001", "-0.98 | -4.72 | 1.414 | 3.586", "-0.65 | -3.13 | 0.608 | 2.497", "-0.32 | -1.52 | 0.140 | 1.647", "0.00 | 0.00 | 0.000 | 1.026", "0.25 | 1.20 | 0.087 | 0.626", "0.50 | 2.40 | 0.352 | 0.306", "0.75 | 3.60 | 0.798 | 0.085", "1.00 | 4.80 | 1.431 | 0.000", "1.33 | 6.38 | (2.387) | 0.196", "1.56 | 7.49 | – | 0.649", "1.78 | 8.55 | – | 1.459", "1.98 | 9.51 | – | 2.671"]}, "host_crystal": {"primitive_cell_Å": ["5.1136 0.0000 -0.0068", "0.0000 5.1816 0.0000", "-0.8647 0.0000 5.2237"], "supercell_matrix": [[-1, 2, -1], [1, 2, 1], [2, -1, -1]], "nearest_image_Å": 12.4, "means_over_directions_in_r²SCAN": {"optical_permittivity": 4.55, "static_permittivity": 17.6, "mean_longitudinal_optical_phonon_meV": 83}, "masses_of_one_band_and_valley_in_HSE06": {"electron": {"density_of_states": 1.6, "harmonic_mean": 1.3}, "hole": {"density_of_states": 3.1, "harmonic_mean": 2.7}}}, "notes_on_the_results": {"notes_with_values_in_HSE06_unless_they_name_another_method": ["This F_O–N_O(+2) lies 0.44 eV above the lowest that was found at that charge, and so is metastable. The level between the two charges' lowest states is at 1.54 eV from the valence band's edge.", "In F_O–N_O(+2), N has left its site.", "F_O–N_O(+2) is never the lowest charge (a negative U), by at least 0.04 eV: +3 and 0 are equal at 1.50 eV from the valence band's edge, though their lowest states and its own aren't all on one kind of site.", "In the search for starts this pair at +3 lay above its separated parts at every Fermi level, so there it isn't bound, and would last only while they can't move.", "In HSE06, DD-r²SCAN and HISS the bound on the electron's barrier holds only on this straight line. Two parabolas with the mean relaxation energy would cross at under half that height, so a bent path may be far lower."]}, "run_times": ["HSE06 relaxation and search for lower electronic states in our DFT code, 4 runs (144 atoms): 30 to 62 s each on one H100.", "HSE06 in our DFT code: both charges' relaxations, the points of both curves, and the searches for lower electronic states (144 atoms): 267 s on one H100.", "HSE06 relaxation of the perfect supercell, and band edges in the primitive cell, in our DFT code (144 atoms): 19 s on one H200.", "HSE06 electron–phonon couplings with the band edges in our DFT code (144 atoms): 168 s on one H100.", "DD-r²SCAN in our DFT code: both charges' relaxations, the points of both curves, and the searches for lower electronic states (144 atoms): 333 s on one H100.", "DD-r²SCAN relaxation of the perfect supercell, and band edges in the primitive cell, in our DFT code (144 atoms): 26 s on one H200.", "HISS in our DFT code: both charges' relaxations, the points of both curves, and the searches for lower electronic states (144 atoms): 369 s on one H100.", "HISS relaxation of the perfect supercell, and band edges in the primitive cell, in our DFT code (144 atoms): 49 s on one H200.", "r²SCAN in our DFT code: both charges' relaxations, the points of both curves, and the searches for lower electronic states (144 atoms): 1,339 s on 32 vCPUs (AMD EPYC 9755).", "r²SCAN relaxation of the perfect supercell, and band edges in the primitive cell, in our DFT code (144 atoms): 21 s on 32 vCPUs (AMD EPYC)."]}